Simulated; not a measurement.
{"material": "amorphous Ti₆₅Zr₂₇Si₈ oxide", "nominal_atomic_percent": {"O": 66.67, "Si": 2.67, "Ti": 21.67, "Zr": 9.0}, "how_its_cells_were_made": "The learned potential PET-MAD-S 1.6 cooled 6 melts of about 100 atoms (starting temperature 3100 to 3900 K) at 69 to 86 K/ps, with its pressure corrected to DFT's, to 45% of their starting temperature, and then to 300 K in a few ps. VASP, in r²SCAN+rVV10 without spin, then relaxed each glass's atoms and volume at 0 K. Springs kept the hot anions from pairing. So fast a quench leaves more disorder than a real glass has, and the composition may really crystallise or unmix.", "cells": 5, "density": {"method": "The volume that VASP's r²SCAN+rVV10 gave after the learned potential's quench.", "known_error": "It was 4% from the measured density (root mean square) in 45 oxide glasses and dense films.", "g_per_cm3": 4.32}, "thermal_conductivity": {"method": "Calculated by the harmonic theory of Allen and Feldman, in r²SCAN+rVV10 without spin, by our plane-wave PAW DFT code. That relaxed each cell's atoms again at its volume, to 0.003 eV/Å, and found its force constants by perturbation theory, at 500 eV and Γ. They were interpolated to 4×4×4 wavevectors, with the long-ranged forces of the Born charges. A mode's diffusivity sums its couplings to the others by the heat flux, and we gave that sum's delta function a Gaussian's standard deviation of 1.2 meV, which is four spacings of the lower half of the modes. The modes have Bose–Einstein statistics, and the structure is frozen at every temperature. Anharmonicity, the long free paths of sound waves, any electrons' heat and a film's interfaces are left out.", "known_error": "It usually reads low, and it failed its check on films. For about 55 bulk oxide glasses at room temperature, it gave a median 0.8 of the measured value, and 0.65 to 1.1 for eight in ten. About a quarter of those were measured as diffusivities, which we multiplied by our own heat capacities. For 19 oxide and nitride films the median was 0.8 too, but that range was 0.5 to 1.6, and it predicted the changes between one laboratory's films no better than assuming none. In–Zn and In–Ga–Zn oxides read 0.45 to 0.75, and no oxide of Hf or Zr could be checked. Other temperatures are nearly unchecked, and the cold values can be much lower still, as Si₃N₄'s was at 100 K.", "numerical_tests": "In tests on three to fourteen oxide cells each, other k-points, a higher cutoff or HSE06 moved the value at 300 K by under 2%. Twice the atoms moved Al₂O₃'s by 2%, and SiO₂'s by −1 ± 8%. VASP's force constants, with our own sum, agreed within 3% in two cells.", "at_300_k_w_per_m_k": 1.13, "its_standard_error_over_the_cells": 0.02, "by_cell_at_300_k_w_per_m_k": {"1": 1.1, "2": 1.2, "3": 1.16, "4": 1.1, "5": 1.11}, "thermal_diffusivity_at_300_k_mm2_per_s": 0.436, "by_temperature_w_per_m_k": {"100 K": 0.506, "150 K": 0.745, "200 K": 0.92, "250 K": 1.04, "300 K": 1.13, "400 K": 1.24, "500 K": 1.31, "600 K": 1.35}}, "minimum_thermal_conductivity": {"method": "Cahill and Pohl's formula, for comparison, with the speeds of sound from Voigt's averages of VASP's r²SCAN+rVV10 elastic constants. For those a learned potential proposed how the ions follow a strain.", "known_error": "For about 75 oxides and nitrides, the value at 300 K was a median 1.0 times the measured one, and 0.7 to 1.6 for eight in ten. Such cells' Young's moduli average about a fifth under the measured ones, so the speeds are probably a tenth low.", "longitudinal_and_transverse_speeds_km_per_s": [6.07, 3.29], "at_300_k_w_per_m_k": 1.2, "at_high_temperature_w_per_m_k": 1.4}, "thermodynamics": {"method": "Our harmonic sums over the same r²SCAN+rVV10 modes of our DFT code, at constant volume.", "known_error": "They weren't checked against measurements. They leave out anharmonicity, expansion, the glass transition and the configurational entropy.", "heat_capacity_j_per_g_k": {"100 K": 0.214, "150 K": 0.35, "200 K": 0.458, "250 K": 0.54, "300 K": 0.601, "400 K": 0.681, "500 K": 0.727, "600 K": 0.756}, "vibrational_entropy_at_300_k_j_per_k_and_mole_of_atoms": 17.1, "zero_point_energy_mev_per_atom": 75.7}, "vibrations": {"method": "Our sums over the same harmonic r²SCAN+rVV10 modes and Allen–Feldman diffusivities of our DFT code, with the cells pooled. A participation ratio is 1 where all atoms share a mode's energy equally.", "known_error": "They weren't checked against measurements. In four cells of various glasses, VASP's wavenumbers agreed within about 5 cm⁻¹ (root mean square). So small a cell describes the lowest band poorly, and overstates a localised mode's participation ratio.", "columns": ["per cent of the modes", "their mean diffusivity in mm²/s", "per cent of the conductivity at 300 K", "their mean participation ratio at Γ", "per cent of the infrared intensity at Γ, by the Born charges of every cell"], "by_wavenumber_per_cm": {"0 to 100": [4.8, 0.847, 12.9, 0.3, 0.6], "100 to 200": [15.5, 0.536, 25.2, 0.39, 5.6], "200 to 300": [17.7, 0.454, 22.7, 0.47, 14.5], "300 to 400": [16.3, 0.378, 15.6, 0.46, 21.6], "400 to 500": [14.6, 0.34, 10.9, 0.43, 20.2], "500 to 600": [11.4, 0.293, 6.2, 0.37, 14.6], "600 to 700": [7.1, 0.298, 3.2, 0.31, 8.3], "700 to 800": [5.5, 0.325, 2.2, 0.26, 4.8], "800 to 900": [3.8, 0.252, 0.9, 0.15, 4.5], "900 to 1000": [2.3, 0.135, 0.2, 0.07, 3.2], "1000 to 1100": [0.9, 0.103, 0.1, 0.04, 1.8], "1100 to 1200": [0.1, 0.098, 0.0, 0.02, 0.2]}}, "dielectric_response": {"method": "Perturbation theory in r²SCAN+rVV10 by our DFT code, on a shifted 2×2×2 mesh, with the ions' part from the harmonic modes at Γ. One soft mode can dominate that part in a cell, so these are medians over every cell.", "known_error": "These weren't themselves checked against measurements. In 356 oxide cells both constants were a median 2% above those of a method in VASP, whose static constant erred by about 25% against measured oxides. That one was 1.6 to 1.8 times too high for five of nine films with much La or Zr, and only 0.4 to 0.6 of the four highest measured constants, those of Nb₂O₅, SrTa₂O₆, LaLuO₃ and a bismuth borate.", "electronic_dielectric_constant": 5.12, "static_dielectric_constant": 25.9, "mean_born_charges_e": {"O": -2.55, "Si": 3.82, "Ti": 5.12, "Zr": 5.47}}, "notes_on_the_results": {"remarks": ["One melt gave no relaxation. The relaxation stalled."]}, "run_times": ["r²SCAN+rVV10 relaxation, perturbation theory with a field and Allen–Feldman sums in our DFT code, 5 runs (99 to 102 atoms): 471 to 588 s each on 16 vCPUs (AMD EPYC)."]}